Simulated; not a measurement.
{"property": "migration barrier, by several methods", "host": "SiC", "host_structure": "4H", "defect": "interstitial As", "charge": 3, "unpaired_electrons": 0, "definition": "The highest point of the lowest path that was found on which the guest can travel without end in at least one direction, counted from the defect's lowest form (a form is a relaxed local minimum), at a fixed charge and spin. As for diffusion in equilibrium, the path needn't pass through that form, though a guest that starts there has to get out of it first. The guest may take a host atom's site while that atom stays beside it (within 3.3 Å for the lowest form, unless the path has a lower one, and about 4.7 Å on the way, or 0.3 Å more in the larger cell). It leaves out the energy to form the defect, and any trapping at others. That path is r²SCAN's, for travel within the (0 0 1) plane. A rough first look in r²SCAN tried the charges +3, +1, 0 and −1. This one was taken as the lowest of those over part of the gap. It needn't be the stable one at a given Fermi level.", "in_every_method": "The structures are r²SCAN's, in fixed supercells on the host's r²SCAN lattice, and the other methods' values are at those. A method shares the doubts of those that it builds on. There is no zero-point, thermal or spin–orbit term, and the two functionals have no added dispersion term. The values are for supercells with no spin polarisation, and a state with opposite moments on two parts of the defect can be lower. A charged cell has a uniform background, and no correction, which would nearly cancel in a barrier.", "check_against_measurements": "Only the two functionals were set against measurements of anything like this defect. The search can miss a lower form or path, which no later method would mend, and a measured barrier can include trapping or be along a harder direction.", "methods": [{"method": "r²SCAN", "program": "dft", "how": "Plane-wave PAW DFT, on the host's r²SCAN lattice, with the supercell fixed and all atoms free. Forms were relaxed from many starts and joined by climbing-image elastic bands, in r²SCAN at 420 eV, in 96 sites with one mean-value k-point. The search then went on from its low forms and hops in 400 sites with one mean-value k-point. In all it took 203 relaxations and 169 bands in r²SCAN. r²SCAN's barrier is from single points on the deciding structures, at 520 eV with 2×2×2 k-points. Those runs were made earlier, and aren't among the times below.", "known_error": "It missed 10 loosely measured barriers of interstitials, most in nitrides, by 0.43 eV on average (at worst 1.15 too low).", "barrier_eV": 2.3}, {"method": "HSE06", "program": "dft", "how": "r²SCAN's value, plus the change from r²SCAN to HSE06 in self-consistent single points, in 96 sites at 520 eV with one mean-value k-point.", "known_error": "With its own structures it did about as well as r²SCAN on those.", "barrier_eV": 2.11}, {"method": "RPA+ on r²SCAN's orbitals", "program": "dft", "how": "r²SCAN's value, plus the change from r²SCAN to exact exchange with random-phase correlation and a local short-range correction, evaluated once on r²SCAN's orbitals. That is for the whole cell of 96 sites at 500 eV, without the cores' correlation, at the one k-point (½, ½, 0).", "known_error": "It wasn't checked on this sort of defect, and was no nearer than r²SCAN to other guests' measured barriers. Another k-point moved its change by up to 0.24 eV in a test with a small gap, and by 0.03 or less in four others.", "barrier_eV": 2.09, "each_run_with_its_scf": ["10.3 minutes on 32 vCPUs, with 18 GiB", "9.5 minutes on 32 vCPUs, with 18 GiB"]}, {"method": "RPA+ on HSE06's orbitals", "program": "dft", "how": "HSE06's value, plus the change from HSE06 to exact exchange with random-phase correlation and a local short-range correction, evaluated once on HSE06's orbitals. That is for the whole cell of 96 sites at 500 eV, without the cores' correlation, at the one k-point (½, ½, 0).", "known_error": "It wasn't checked on this sort of defect, and was no nearer than r²SCAN to other guests' measured barriers. Other k-points moved its change by up to 0.05 eV in five hops in Si and Ge.", "barrier_eV": 2.09, "each_run_with_its_scf": ["14.0 minutes on 32 vCPUs, with 22 GiB", "11.7 minutes on 32 vCPUs, with 22 GiB"]}, {"method": "CCSD(T) embedded in RPA+", "program": "dft", "how": "The value in RPA+ on HSE06's orbitals, plus the change when coupled cluster with singles, doubles and perturbative triples replaces it for 60 electrons on and around 1 As, 6 C and 8 Si, in the same cell and at the same k-point. It keeps about 8 to 11 virtual natural orbitals for each occupied one, with an MP2 correction for more. The rest of the crystal stays in RPA+.", "known_error": "It wasn't checked on this sort of defect, and was no nearer than r²SCAN to other guests' measured barriers. A larger region or more virtual orbitals moved it by up to 0.03 eV in five simple closed-shell hops.", "doubts": ["Some of these results are doubtful; see the notes after them."], "barrier_eV": 2.07, "each_run_with_its_scf_and_rpa": ["31.3 minutes on 32 vCPUs, with 40 GiB", "32.1 minutes on 32 vCPUs, with 41 GiB"], "notes_on_the_results": {"doubts": ["The region's orbitals weren't clearly set apart from the rest in both structures, so the two regions may not be alike."]}}], "warnings_in_those_runs": {"correlation_precision": "With these settings, the correlated method runs partly below double precision."}, "structures": {"about": "r²SCAN's places in the smaller cell, in Å, of the atoms near the change, at the minimum and then at the saddle, where like atoms are paired by nearness. The saddle needn't lie beside the minimum, so the arrows needn't show a single hop, and an atom's periodic image may be nearer to the guest than the place that is shown. A star marks CCSD(T)'s region.", "unit_cell_ang": [[3.078, 0.0, 0.0], [-1.539, 2.665, 0.0], [0.0, 0.0, 10.077]], "supercell_ang": [[0.0, 0.0, 10.077], [0.0, 10.661, 0.0], [-9.233, -5.33, 0.0]], "atoms": ["As* 0.00 0.00 0.00 → -0.64 -1.30 1.28", "C* 1.07 -2.83 -0.33 → 0.02 0.08 -0.01", "Si* -1.80 -0.98 0.80 → -2.06 -0.98 -0.50", "C* 2.04 -2.45 0.40 → 1.56 -2.63 0.03", "C* -3.14 0.05 0.05 → -3.30 0.16 -0.08", "C* -1.58 -0.85 2.63 → -1.55 -0.84 2.81", "C* -1.68 -2.66 0.03 → -1.59 -2.71 -0.02", "Si* -0.28 -3.63 0.72 → 0.06 -3.57 0.70", "Si* 1.46 -2.63 -2.17 → 1.56 -2.62 -1.85", "Si* -0.02 0.07 -2.20 → 0.00 0.07 -1.91", "Si* 0.01 2.09 0.77 → -0.03 1.85 0.70", "Si* 1.85 -0.70 0.93 → 1.65 -0.85 0.66", "C* -3.11 -1.72 -2.47 → -3.05 -1.66 -2.36", "Si* -3.10 0.05 -1.85 → -3.25 0.24 -2.01", "Si* -1.60 -2.62 -1.88 → -1.48 -2.72 -2.01", "C 1.56 -0.82 2.71 → 1.54 -0.81 2.59", "Si -0.03 0.08 3.21 → 0.05 0.12 3.33", "Si -1.59 -2.63 3.22 → -1.57 -2.69 3.32", "C -0.02 -3.49 2.56 → -0.02 -3.53 2.61", "Si 3.38 -3.63 0.82 → 3.08 -3.51 0.68", "C 1.52 -4.43 -2.50 → 1.50 -4.39 -2.47", "C -0.03 -5.31 0.04 → -0.02 -5.31 0.05", "C -0.08 -1.74 -2.60 → 0.00 -1.73 -2.47", "C -1.59 0.96 -2.51 → -1.59 0.96 -2.46", "Si -4.66 -0.85 0.69 → -4.71 -0.83 0.68", "Si -3.18 -3.54 0.69 → -3.15 -3.54 0.72", "Si -3.12 0.06 3.23 → -3.13 0.08 3.20", "C 1.56 0.97 -2.52 → 1.54 0.96 -2.45", "C 1.56 2.78 0.05 → 1.52 2.70 0.06", "Si -3.03 1.82 0.70 → -3.10 1.87 0.68", "C -1.55 2.75 0.04 → -1.56 2.71 0.05", "C 3.19 0.11 0.05 → 3.11 0.08 0.04", "C -4.65 -2.60 0.04 → -4.64 -2.61 0.07", "C 3.05 -1.73 -2.46 → 3.05 -1.69 -2.47", "Si -0.04 -5.29 -1.86 → 0.00 -5.31 -1.83", "C -0.01 1.87 2.62 → -0.02 1.83 2.59", "C 3.07 -5.26 0.05 → 3.02 -5.28 0.04", "Si 1.54 -2.63 3.21 → 1.54 -2.62 3.21"]}, "run_times": ["r²SCAN single point, in the DFT code, 2 runs (97 atoms): 7 s each on 16 vCPUs (AMD EPYC).", "HSE06 single point, in the DFT code, 2 runs (97 atoms): 23 s each on 16 vCPUs (AMD EPYC).", "RPA+ single point on r²SCAN's orbitals, in the DFT code, 2 runs (97 atoms): 573 to 617 s each on 32 vCPUs (AMD EPYC).", "RPA+ single point on HSE06's orbitals, in the DFT code, 2 runs (97 atoms): 701 to 839 s each on 32 vCPUs (AMD EPYC).", "CCSD(T) within RPA+ single point on HSE06's orbitals, in the DFT code, 2 runs (97 atoms): 1,878 to 1,927 s each on 32 vCPUs (AMD EPYC)."]}